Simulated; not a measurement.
{"formula": "Zr3Rh4As4", "space_group": "Pm", "property": "orbital make-up of the electronic states", "method": {"name": "r²SCAN, with Löwdin's projections of the states", "program": "our DFT code", "known_error": "In our tests on 61 crystals, our DFT code and VASP agreed within 0.05 eV on a centre and 1 point on a share nine times in ten, but another choice of orbitals often changes a share by 10 to 60% of itself, and typically moves a centre by 0.1 eV, or by 0.3 for an early metal's d and 0.7 for a metal's p."}, "notes": ["Our DFT code projects the states on free atoms' orbitals, made orthogonal by Löwdin's method, and our own script averages over energy, so counts and shares are approximate.", "A shell's centre is the mean energy of the middle 80% of its filled states, over all its element's atoms, and its marks are the means around their 10% and 90% points. Its count includes its share of the bonds, so a formally empty shell has one too.", "Energies are from the Fermi level, and states are counted down to −12 eV, or −17 for Zr 4d, As 4s and As 4p. A shell may have gaps between its marks, so its centre is a mean and needn't be a level. Weight in a distant band can pull a mark far out, and the centre too.", "Densities of states are of both spins, and are converged to about 5%, except beside narrow peaks and in dips. Those at the Fermi level are averaged over about 0.1 eV, so beside a steep edge they take in its tail.", "The rest of the states lies in shells that aren't named, such as most elements' outer s, or in no orbital, as between the atoms. Most metals' empty p shells aren't projected on, so their neighbours' counts and shares take in part of that weight."], "structure": {"cell": {"a": 6.501, "b": 3.974, "c": 7.466, "beta": 90.98}, "sites": [["Zr", "1a", 0, 0, 0], ["Zr", "1a", 0.4893, 0, 0.8484], ["Zr", "1b", 0.5463, 0.5, 0.4785], ["Rh", "1a", 0.3952, 0, 0.2241], ["Rh", "1a", 0.8733, 0, 0.6175], ["Rh", "1b", 0.1894, 0.5, 0.731], ["Rh", "1b", 0.6767, 0.5, 0.1064], ["As", "1a", 0.2402, 0, 0.529], ["As", "1a", 0.776, 0, 0.2986], ["As", "1b", 0.2797, 0.5, 0.0641], ["As", "1b", 0.7932, 0.5, 0.7897]], "relaxed_in": "r²SCAN", "starting_structure": "a calculated one from the Open Quantum Materials Database"}, "values": {"filled_shells": {"Zr 4d": {"electrons_per_atom": 3.0, "centre_eV": -2.74, "lower_mark_eV": -7.2, "upper_mark_eV": -0.5}, "Rh 4d": {"electrons_per_atom": 8.3, "centre_eV": -2.97, "lower_mark_eV": -5.3, "upper_mark_eV": -1.1}, "As 4s": {"electrons_per_atom": 1.5, "centre_eV": -12.1, "lower_mark_eV": -12.7, "upper_mark_eV": -8.0}, "As 4p": {"electrons_per_atom": 3.6, "centre_eV": -4.32, "lower_mark_eV": -6.1, "upper_mark_eV": -1.2}}, "states_at_the_fermi_level_per_eV_per_atom": 0.64, "mean_states_per_eV_per_atom_in_ranges_from_the_fermi_level": {"−1.5 to 0 eV": 0.62, "−0.3 to 0 eV": 0.53, "0 to 0.3 eV": 0.72, "0 to 1.5 eV": 0.49}, "shares_at_the_fermi_level_percent": {"Rh 4d": 42, "Zr 4d": 34, "As 4p": 18, "As 4s": 1, "the rest": 5}, "states_at_the_fermi_level_per_eV_per_atom_of_its_element": {"Zr 4d": 0.8, "Rh 4d": 0.73, "As 4s": 0.023, "As 4p": 0.31}}, "ground_state": {"method": "r²SCAN", "program": "our DFT code", "energy_above_hull_meV_per_atom": 89, "magnetic_order": "none"}, "notes_on_the_results": {"notes": ["Within 1.5 eV of the Fermi level the density of states, per eV and atom and averaged over about 0.1 eV, is highest (0.88) at −1.40 eV. Within 1.5 eV of the Fermi level it is lowest (0.20) at +0.65 eV."]}, "run_times": {"this_property": ["Our DFT code, r²SCAN single point with density of states (11 atoms, 270 k-points, 1,530-point k-mesh for the density of states): 3.2 min on 16 vCPUs (Intel Xeon)."]}}